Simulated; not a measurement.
{"material": "amorphous SiO₂/largely crystalline HfO₂ with an oxide layer of 50% Be and 50% La, at 3.6×10¹⁴ cations/cm²", "family": "thinner and thicker dipole layers between amorphous silica and largely crystalline hafnia", "design": {"dopant": "La", "codopant": "Be", "share": 50, "cations": 4}, "added_cations_1e14_per_cm2": {"Be": 1.81, "La": 1.81}, "method": "Learned potentials made this structure. NEP89 quenched the two films, and PET-MAD relaxed them, and then, with every mass set to 25 u, melted the middle of the stack at 5000 K, held it at 3200 K for 4.5 ps, cooled it to 1400 K in 9 ps and then to 100 K, and relaxed it. r²SCAN at 500 eV (PAW, Γ point, dipole correction) then relaxed it for up to 12 steps, towards 0.12 eV/Å. Atoms tagged 0 stayed where the potentials put them, and those tagged 2 moved as one body. The undoped stacks' and crystalline oxides' values were calculated beforehand in the DFT code, with the same PAW files. A threshold shift is the vacuum step of a blank, which is the same stack with a layer of HfO₂, less this stack's. The blank's layer has as many cations as this one. What HSE06 adds to the blank is taken from a blank with eight. No cell was tested for whether bonds still join the silica to the hafnia.", "check_against_measurements": "At this dose the method failed its check. With La, Al and Y, mean shifts from the blank were 0.165 V off, where predicting no shift gives 0.166, though the three came out in the measured order. From the stack with no layer, which wasn't the check's zero, they were 0.05 V off. The measured values were interpolated or scaled from other doses, and the other elements and quantities are unchecked at this one. No measured shift was compared for Be. Measured with La alone, in other stacks: −55 mV for each 10¹⁴/cm² (Suarez-Segovia et al., IEEE Electron Device Letters), and −0.35 V from a cap of unknown dose (Sato et al., VLSI Symposium 2008).", "limits": "There is no silicon channel, gate metal or fixed charge, and the layer was put at the interface by hand. The potentials have no explicit long-range electrostatics. PET-MAD's energies favour large dipoles more than r²SCAN's do, so it probably exaggerates differences between layers. The slab's free faces can set its gap. The melt's height is fixed by an assumed volume for each oxide, which the added thickness mostly repeats.", "note": "This is one small glass. Its step scatters from glass to glass by 0.6 to 1.2 V, depending on the layer, so only the mean of many is a prediction. A state's shares are as the DFT code divides it among the atoms, and another division would give other shares.", "zero_of_the_shifts": "The blank only adds HfO₂ to HfO₂, which should shift nothing, yet its vacuum step lies 0.21 ± 0.05 V from that of the stack with no layer, for an unknown cause. So the zero of these shifts is unsure by about that much, and those from the blank were mostly more negative than the measured ones.", "threshold_shift_of_all_cells_V": {"mean": -0.301, "standard_error": 0.077, "cells": 127, "mean_from_the_stack_with_no_layer": -0.089}, "r2SCAN": {"vacuum_step_hafnia_less_silica_eV": -1.786, "slab_gap_eV": 3.631, "highest_filled_state_shares": {"O": 0.95, "Si": 0.01, "Hf": 0.03, "Be": 0.0, "La": 0.0}, "lowest_empty_state_shares": {"O": 0.39, "Si": 0.0, "Hf": 0.61, "Be": 0.0, "La": 0.0}, "threshold_shift_V": 0.08, "largest_force_left_eV_per_angstrom": 0.076, "dopants": {"Be": {"effective_coordination_number": 3.87, "oxygen_bond_angstrom": 1.642, "share_of_its_oxygens_on_Si": 0.25, "share_of_its_oxygens_on_Hf": 0.75}, "La": {"effective_coordination_number": 5.28, "oxygen_bond_angstrom": 2.411, "share_of_its_oxygens_on_Si": 0.67, "share_of_its_oxygens_on_Hf": 0.56}}, "Si_O_Si_bridges": 43, "oxygens_on_one_Si": 10, "O_O_bonds": 0}, "structure_from_the_learned_potentials": {"cell_angstrom": [10.5, 10.5, 28.0], "elements": "O O O O O Si Si O Si Si Si Si O O O O O O Si O O O Si O Si Si O Si Si O O O O O O Si O O O O Si O O O O Si Si Si O O O Si Si Si O O O O O O O Si O O O Si O O Si Si O O Hf Hf O Hf Hf O Hf O O O O O Hf O O O O Hf O O Hf Hf Hf Hf Hf O Hf O O Hf Hf O O O O O O O O Hf O O Hf O Hf O O O O O Hf O O Hf O O O O O Hf O O O O Hf O Hf O O O Hf O O O Be O O La Be La O", "tags": "111000101010110100111100010011000101110011101011010100111101110001110000212121122211121111122121111122212111222222222221211111122122211121121222111111111", "positions_angstrom": [[7.748, 0.584, 10.206], [1.281, 8.021, 9.999], [10.292, 7.615, 12.28], [3.056, 2.138, 5.477], [9.836, 2.84, 7.77], [6.588, 8.017, 8.727], [7.6, 8.82, 13.385], [6.633, 6.939, 7.523], [2.829, 8.274, 9.577], [5.746, 5.693, 7.035], [6.17, 3.509, 11.449], [9.728, 3.36, 6.216], [9.688, 9.421, 10.526], [3.392, 0.665, 12.391], [7.892, 8.933, 8.572], [1.475, 2.61, 12.12], [4.562, 0.267, 6.645], [6.863, 2.815, 7.71], [7.537, 6.438, 11.147], [9.961, 3.646, 10.47], [7.124, 2.357, 12.125], [6.545, 7.246, 10.127], [1.737, 2.535, 6.311], [1.404, 1.349, 7.387], [3.181, 6.99, 6.89], [10.286, 5.195, 10.115], [0.522, 5.616, 8.719], [4.098, 9.515, 7.511], [0.423, 8.655, 11.221], [3.729, 8.946, 13.684], [2.936, 9.624, 8.663], [5.341, 8.984, 8.4], [10.031, 4.957, 6.341], [1.428, 9.476, 12.206], [1.696, 6.51, 6.489], [0.198, 2.345, 11.194], [3.569, 8.614, 11.023], [1.177, 5.846, 13.813], [3.284, 7.019, 8.525], [5.412, 4.876, 8.396], [4.856, 9.289, 14.797], [0.633, 1.517, 9.856], [6.83, 4.989, 11.398], [1.871, 3.975, 7.079], [4.912, 3.529, 12.427], [6.883, 3.196, 6.115], [0.067, 6.082, 12.67], [9.032, 4.535, 14.463], [3.531, 8.483, 6.388], [9.189, 5.275, 12.95], [0.426, 2.668, 5.355], [3.091, 9.609, 12.296], [5.512, 3.273, 8.51], [0.095, 1.511, 8.343], [9.545, 1.46, 11.969], [8.946, 6.118, 10.334], [0.856, 5.527, 11.328], [8.952, 9.036, 14.24], [6.562, 4.777, 5.986], [7.443, 10.286, 12.638], [1.406, 0.719, 14.272], [8.701, 10.051, 9.39], [9.449, 0.382, 8.245], [4.343, 6.039, 6.31], [8.344, 2.953, 5.508], [7.992, 1.026, 11.752], [5.654, 2.907, 10.046], [7.612, 7.512, 12.383], [0.892, 5.282, 7.181], [4.426, 1.811, 6.268], [4.299, 2.592, 7.691], [5.72, 2.302, 5.42], [7.393, 1.758, 22.215], [0.412, 3.308, 18.445], [2.14, 0.615, 22.634], [0.196, 8.274, 18.529], [3.892, 1.765, 22.214], [5.221, 0.368, 15.183], [0.21, 9.706, 14.897], [2.137, 5.868, 22.642], [0.389, 3.018, 20.636], [9.14, 8.308, 22.584], [7.117, 1.605, 17.281], [2.71, 5.452, 16.311], [4.751, 5.573, 16.457], [5.644, 0.615, 22.638], [3.793, 6.475, 18.254], [4.464, 8.856, 16.39], [9.361, 1.917, 18.537], [7.534, 3.159, 18.611], [4.721, 3.587, 16.743], [0.387, 5.544, 20.828], [3.887, 7.018, 22.212], [3.764, 2.903, 18.374], [9.14, 9.676, 21.105], [7.386, 7.897, 18.37], [8.964, 0.341, 17.391], [4.446, 1.097, 18.24], [1.018, 2.435, 15.438], [9.116, 7.09, 18.356], [9.137, 5.866, 22.645], [0.389, 1.761, 22.215], [5.641, 9.68, 21.109], [9.955, 1.092, 15.842], [5.639, 5.871, 22.641], [1.211, 6.719, 17.841], [7.434, 9.459, 17.035], [10.419, 9.449, 16.928], [7.392, 0.293, 20.817], [5.639, 3.057, 22.589], [9.14, 3.053, 22.597], [2.139, 9.682, 21.106], [2.136, 8.31, 22.578], [0.389, 8.27, 20.625], [7.39, 7.016, 22.214], [0.389, 0.297, 20.819], [9.139, 4.426, 21.122], [7.399, 3.016, 20.636], [5.636, 8.311, 22.584], [1.171, 8.05, 15.234], [3.89, 8.27, 20.626], [2.209, 4.377, 18.958], [3.807, 8.383, 18.431], [5.708, 3.922, 19.022], [9.066, 4.346, 18.98], [0.813, 6.196, 15.846], [2.116, 9.243, 18.944], [7.394, 8.265, 20.628], [3.889, 5.543, 20.829], [1.924, 2.19, 17.549], [3.893, 0.296, 20.822], [5.64, 4.431, 21.12], [2.141, 3.056, 22.589], [7.605, 3.881, 14.797], [2.774, 2.812, 14.351], [6.298, 6.622, 17.374], [0.388, 7.018, 22.211], [0.433, 4.108, 16.698], [5.731, 0.11, 17.162], [9.138, 0.61, 22.635], [9.105, 9.62, 19.065], [7.392, 5.542, 20.828], [2.137, 4.429, 21.118], [3.891, 3.018, 20.632], [5.598, 9.263, 18.889], [9.416, 5.799, 15.414], [2.311, 1.563, 13.153], [6.256, 8.618, 14.31], [4.833, 5.214, 14.56], [5.632, 2.838, 14.57], [2.424, 5.727, 17.95], [3.003, 4.623, 13.027], [10.223, 3.42, 14.346]]}, "structure_after_r2SCAN": {"cell_angstrom": [10.5, 10.5, 28.0], "elements": "O O O O O Si Si O Si Si Si Si O O O O O O Si O O O Si O Si Si O Si Si O O O O O O Si O O O O Si O O O O Si Si Si O O O Si Si Si O O O O O O O Si O O O Si O O Si Si O O Hf Hf O Hf Hf O Hf O O O O O Hf O O O O Hf O O Hf Hf Hf Hf Hf O Hf O O Hf Hf O O O O O O O O Hf O O Hf O Hf O O O O O Hf O O Hf O O O O O Hf O O O O Hf O Hf O O O Hf O O O Be O O La Be La O", "tags": "111000101010110100111100010011000101110011101011010100111101110001110000212121122211121111122121111122212111222222222221211111122122211121121222111111111", "positions_angstrom": [[7.702, 0.595, 10.17], [1.26, 8.018, 9.983], [10.267, 7.633, 12.269], [3.056, 2.138, 5.477], [9.836, 2.84, 7.77], [6.588, 8.017, 8.727], [7.512, 8.807, 13.366], [6.633, 6.939, 7.523], [2.809, 8.277, 9.568], [5.746, 5.693, 7.035], [6.129, 3.508, 11.443], [9.728, 3.36, 6.216], [9.652, 9.436, 10.52], [3.331, 0.692, 12.388], [7.892, 8.933, 8.572], [1.388, 2.596, 12.124], [4.562, 0.267, 6.645], [6.863, 2.815, 7.71], [7.506, 6.429, 11.137], [9.913, 3.655, 10.456], [7.049, 2.335, 12.119], [6.517, 7.248, 10.125], [1.737, 2.535, 6.311], [1.404, 1.349, 7.387], [3.181, 6.99, 6.89], [10.246, 5.2, 10.095], [0.522, 5.616, 8.719], [4.098, 9.515, 7.511], [0.388, 8.663, 11.192], [3.619, 8.955, 13.661], [2.936, 9.624, 8.663], [5.341, 8.984, 8.4], [10.031, 4.957, 6.341], [1.38, 9.51, 12.154], [1.696, 6.51, 6.489], [0.121, 2.344, 11.182], [3.541, 8.642, 11.01], [1.091, 5.838, 13.809], [3.284, 7.019, 8.525], [5.412, 4.876, 8.396], [4.749, 9.29, 14.766], [0.616, 1.53, 9.858], [6.811, 4.972, 11.36], [1.871, 3.975, 7.079], [4.856, 3.57, 12.4], [6.883, 3.196, 6.115], [0.001, 6.094, 12.653], [8.91, 4.526, 14.377], [3.531, 8.483, 6.388], [9.121, 5.281, 12.877], [0.426, 2.668, 5.355], [3.033, 9.639, 12.266], [5.512, 3.273, 8.51], [0.095, 1.511, 8.343], [9.47, 1.456, 11.942], [8.915, 6.136, 10.301], [0.81, 5.534, 11.319], [8.848, 9.026, 14.242], [6.562, 4.777, 5.986], [7.374, 10.257, 12.588], [1.311, 0.69, 14.269], [8.678, 10.065, 9.38], [9.449, 0.382, 8.245], [4.343, 6.039, 6.31], [8.344, 2.953, 5.508], [7.919, 1.013, 11.725], [5.62, 2.895, 10.042], [7.562, 7.492, 12.383], [0.892, 5.282, 7.181], [4.426, 1.811, 6.268], [4.299, 2.592, 7.691], [5.72, 2.302, 5.42], [7.197, 1.714, 22.178], [0.225, 3.268, 18.402], [1.944, 0.57, 22.598], [0.006, 8.242, 18.491], [3.696, 1.721, 22.178], [5.103, 0.368, 15.152], [0.106, 9.684, 14.901], [1.941, 5.824, 22.606], [0.193, 2.974, 20.599], [8.944, 8.264, 22.547], [6.935, 1.593, 17.248], [2.504, 5.362, 16.332], [4.537, 5.594, 16.402], [5.448, 0.57, 22.601], [3.578, 6.464, 18.219], [4.313, 8.857, 16.345], [9.171, 1.888, 18.504], [7.351, 3.133, 18.573], [4.597, 3.61, 16.705], [0.191, 5.499, 20.791], [3.692, 6.974, 22.176], [3.613, 2.924, 18.327], [8.944, 9.632, 21.069], [7.199, 7.907, 18.329], [8.794, 0.328, 17.336], [4.257, 1.118, 18.186], [0.887, 2.416, 15.41], [8.914, 7.081, 18.27], [8.942, 5.822, 22.608], [0.193, 1.717, 22.179], [5.445, 9.635, 21.073], [9.816, 1.084, 15.8], [5.444, 5.826, 22.605], [0.998, 6.664, 17.842], [7.256, 9.461, 16.989], [10.277, 9.462, 16.921], [7.196, 0.249, 20.78], [5.443, 3.012, 22.553], [8.945, 3.009, 22.561], [1.943, 9.638, 21.069], [1.94, 8.265, 22.542], [0.193, 8.225, 20.589], [7.194, 6.971, 22.178], [0.193, 0.252, 20.783], [8.943, 4.381, 21.086], [7.203, 2.972, 20.6], [5.44, 8.266, 22.548], [1.029, 8.017, 15.265], [3.694, 8.226, 20.589], [2.017, 4.342, 18.93], [3.623, 8.36, 18.401], [5.518, 3.896, 18.998], [8.874, 4.316, 18.951], [0.639, 6.147, 15.836], [1.934, 9.211, 18.91], [7.198, 8.221, 20.591], [3.693, 5.498, 20.792], [1.745, 2.188, 17.473], [3.697, 0.252, 20.785], [5.444, 4.386, 21.083], [1.946, 3.011, 22.553], [7.475, 3.875, 14.676], [2.672, 2.773, 14.335], [6.064, 6.663, 17.355], [0.192, 6.973, 22.175], [0.193, 4.077, 16.672], [5.551, 0.101, 17.141], [8.942, 0.565, 22.599], [8.906, 9.595, 19.023], [7.196, 5.498, 20.792], [1.941, 4.384, 21.082], [3.696, 2.974, 20.596], [5.409, 9.264, 18.859], [9.256, 5.796, 15.335], [2.228, 1.542, 13.177], [6.149, 8.629, 14.266], [4.595, 5.246, 14.518], [5.473, 2.84, 14.551], [2.222, 5.688, 17.928], [2.835, 4.545, 12.903], [10.114, 3.42, 14.293]]}, "run_times": ["melt and quench of 2 cells with the learned potential PET-MAD, 64 runs (153 atoms): 1,815 to 4,744 s each on 4 vCPUs (AMD EPYC, Intel Xeon).", "r²SCAN relaxation, 127 runs (153 atoms): 96 to 649 s each on 16 vCPUs (AMD EPYC, Intel Xeon).", "HSE06 single point, 4 runs (153 atoms): 370 to 755 s each on 16 vCPUs (AMD EPYC, Intel Xeon)."]}